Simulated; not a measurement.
{"formula": "Y2CBi", "space_group": "R-3m", "property": "orbital make-up of the electronic states", "method": {"name": "r²SCAN, with Löwdin's projections of the states", "program": "our DFT code", "known_error": "In our tests on 61 crystals, our DFT code and VASP agreed within 0.05 eV on a centre and 1 point on a share nine times in ten, but another choice of orbitals often changes a share by 10 to 60% of itself, and typically moves a centre by 0.1 eV, or by 0.3 for an early metal's d and 0.7 for a metal's p."}, "notes": ["Our DFT code projects the states on free atoms' orbitals, made orthogonal by Löwdin's method, and our own script averages over energy, so counts and shares are approximate.", "A shell's centre is the mean energy of the middle 80% of its filled states, over all its element's atoms, and its marks are the means around their 10% and 90% points. Its count includes its share of the bonds, so a formally empty shell has one too.", "Energies are from the Fermi level, and states are counted down to −17 eV. A shell may have gaps between its marks, so its centre is a mean and needn't be a level. Weight in a distant band can pull a mark far out, and the centre too.", "Densities of states are of both spins, and are converged to about 5%, except beside narrow peaks and in dips. Those at the Fermi level are averaged over about 0.1 eV, so beside a steep edge they take in its tail.", "The rest of the states lies in shells that aren't named, such as most elements' outer s, or in no orbital, as between the atoms. Most metals' empty p shells aren't projected on, so their neighbours' counts and shares take in part of that weight.", "The d shell of Y is wide enough to take in part of the neighbours' states, so its weight in the filled states and at the Fermi level can be too high.", "These states are calculated without spin–orbit coupling, which would split Bi 6p."], "structure": {"cell": {"a": 3.697, "c": 23.132}, "sites": [["Y", "6c", 0, 0, 0.2764], ["C", "3a", 0, 0, 0], ["Bi", "3b", 0, 0, 0.5]], "relaxed_in": "r²SCAN", "starting_structure": "a calculated one from the Alexandria database"}, "values": {"filled_shells": {"Y 4d": {"electrons_per_atom": 1.9, "centre_eV": null, "lower_mark_eV": null, "upper_mark_eV": -0.9}, "C 2p": {"electrons_per_atom": 3.4, "centre_eV": -1.88, "lower_mark_eV": -3.0, "upper_mark_eV": -1.4}, "Bi 6s": {"electrons_per_atom": 1.7, "centre_eV": -11.07, "lower_mark_eV": -12.1, "upper_mark_eV": -8.6}, "Bi 6p": {"electrons_per_atom": 3.5, "centre_eV": -2.65, "lower_mark_eV": -4.2, "upper_mark_eV": -0.9}}, "states_at_the_fermi_level_per_eV_per_atom": 0.28, "mean_states_per_eV_per_atom_in_ranges_from_the_fermi_level": {"−1.5 to 0 eV": 0.36, "−0.3 to 0 eV": 0.29, "0 to 0.3 eV": 0.25, "0 to 1.5 eV": 0.44}, "shares_at_the_fermi_level_percent": {"Y 4d": 66, "Bi 6p": 29, "C 2p": 1, "Bi 6s": 1, "the rest": 3}, "states_at_the_fermi_level_per_eV_per_atom_of_its_element": {"Y 4d": 0.37, "C 2p": 0.015, "Bi 6s": 0.009, "Bi 6p": 0.32}}, "ground_state": {"method": "r²SCAN", "program": "our DFT code", "energy_above_hull_meV_per_atom": 67, "magnetic_order": "none"}, "notes_on_the_results": {"notes": ["Part of Y 4d lies far down, among the s bands, which pull its lower mark down to −8.7 eV, and can pull its centre too, which comes out at −2.66 eV, so neither is given as a value.", "Within 1.5 eV of the Fermi level the density of states, per eV and atom and averaged over about 0.1 eV, is highest (2.22) at the lower end of that range. Within 1.5 eV of the Fermi level it is lowest (0.17) at −0.75 eV."]}, "run_times": {"this_property": ["Our DFT code, r²SCAN single point with density of states (4 atoms, 11×11×11 k-mesh, 21×21×21 k-mesh for the density of states): 14 s on 16 vCPUs (AMD EPYC)."]}}